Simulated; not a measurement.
{"formula": "TiTaGe2Sb2", "space_group": "P4mm", "property": "surface energy and work function", "of": {"face": "(1 0 0)", "terminations": ["TiGeSb, with TaGeSb at 1.86 Å beneath it as cut", "TaGeSb, with TiGeSb at 1.86 Å beneath it as cut"]}, "method": {"name": "r²SCAN on a slab", "program": "dft", "known_error": "In our r²SCAN tests, work functions were 0.2 eV too low on average and up to 0.7 (37 faces of 16 crystals), and five elements' mean surface energies within 21% of measurement; compounds' are untested."}, "notes": ["The surface stress is rough: in our test on one face of a metal, it went from 0.8 to 1.9 N/m with the mesh and the thickness.", "The cut breaks 6.6 Ge–Ge (2.63 Å), 6.6 Sb–Sb (3.23 Å), 6.6 Ta–Sb (2.88 Å), 6.6 Ti–Sb (2.85 Å), 3.3 Ta–Ge (2.75 Å) and 3.3 Ti–Ge (2.74 Å) bonds per nm², for the two new faces together.", "The slab's two sides differ, so its energy and stress are their means, and any pair of numbers is in the order of the terminations.", "The slab is bare and stoichiometric. A learned potential (PET-OMat) chose its cut and starting positions, from which r²SCAN relaxed it, with its middle held. A reconstruction may have been missed, and no other thickness was tried.", "The values leave out spin–orbit coupling."], "values": {"mean_surface_energy_J_per_m2": 1.44, "work_function_eV": [4.25, 4.44], "mean_tensile_surface_stress_averaged_over_directions_N_per_m": 1.3, "outer_atoms_move_out_from_slab_middle_A": [{"Ti": -0.17, "Ge": 0.02, "Sb": 0.04}, {"Ta": -0.23, "Ge": 0.04, "Sb": 0.08}]}, "structure": {"cell": {"a": 3.712, "c": 8.223}, "sites": [["Ti", "1a", 0, 0, 0], ["Ta", "1b", 0.5, 0.5, 0.4923], ["Ge", "2c", 0.5, 0, 0.2449], ["Sb", "1a", 0, 0, 0.6365], ["Sb", "1b", 0.5, 0.5, 0.865]], "relaxed_in": "r²SCAN", "starting_structure": "a calculated one from the Open Quantum Materials Database", "slab": {"atoms": 24, "thickness_A": 14.8, "surface_cell": {"a": 3.71, "b": 8.22, "gamma": 90.0}}}, "ground_state": {"method": "r²SCAN", "program": "dft", "energy_above_hull_meV_per_atom": 4, "magnetic_order": "none"}, "notes_on_the_results": {"notes": ["Another cut of this face gives 1.46 J/m²."]}, "run_times": {"this_property": ["The learned potential PET-OMat, first guess at the structure, which DFT may not use (6 atoms): 8 s on 4 vCPUs (Intel Xeon).", "The learned potential PET-OMat, screening and relaxations of candidate slabs, 3 runs (at most 112 atoms): from 34 s (1 face) to 93 s (12 faces) on 16 vCPUs, summing to 2.9 min.", "r²SCAN relaxation in a fixed cell, 5 runs (cell with vacuum): from 16 s (12 atoms, 100 k-points, 4 steps) to 4.3 min (60 atoms, 20 k-points, 8 steps) on 16 vCPUs (Intel Xeon), summing to 8.7 min.", "r²SCAN single point, 4 runs: from 36 s to 99 s (both of those: 6 atoms, 1,800 k-points) on 4 vCPUs (Intel Xeon), summing to 4.1 min.", "r²SCAN single point, 6 runs: from 31 s (12 atoms, 1,080 k-points) to 3.1 min (48 atoms, 60 k-points, cell with vacuum) on 16 vCPUs (Intel Xeon), summing to 9.5 min.", "Together these used 5.9 vCPU-hours.", "These runs were for 5 cuts of its faces together."]}}